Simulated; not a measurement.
{"formula": "Y8ZnSe4S3", "space_group": "R-3m", "property": "Bader charges", "method": {"name": "r²SCAN, with Bader's analysis of the density", "program": "our DFT code", "known_error": "In our tests on over 100 crystals, our DFT code's and VASP's mean charges of an element differed by 0.01 e in the median, and by about 0.3 e at most, in perchlorates, where our DFT code's match a calculation with all the electrons."}, "notes": ["Sites are numbered by element in the order of the structure's list, and are given only where an element's atoms differ by 0.05 e or more.", "A Bader charge is not an oxidation state: in a salt it's usually smaller, and in an alloy it also counts how the atoms share the space.", "Our own script averages the atoms' charges, and gives any maximum of the density on a bond between two like atoms of a non-metal or metalloid to those atoms.", "Electrons between the atoms, as in an electride, count as an atom's unless the density has a maximum there."], "structure": {"cell": {"a": 8.013, "c": 19.91}, "sites": [["Y", "6c", 0, 0, 0.2567], ["Y", "18h", 0.1677, 0.8323, 0.5887], ["Zn", "3a", 0, 0, 0], ["Se", "3b", 0, 0, 0.5], ["Se", "9d", 0.5, 0, 0.5], ["S", "9e", 0.5, 0, 0]], "relaxed_in": "r²SCAN", "starting_structure": "a calculated one from the Alexandria database"}, "values": {"mean_charges_e": {"Y": 1.7, "Zn": -2.17, "Se": -1.56, "S": -1.73}, "charges_of_unlike_sites_e": {"Y1": 1.75, "Y2": 1.69}, "mean_basin_volumes_Å3": {"Y": 16.0, "Zn": 31.2, "Se": 31.6, "S": 27.8}}, "ground_state": {"method": "r²SCAN", "program": "our DFT code", "energy_above_hull_meV_per_atom": 9, "magnetic_order": "none"}, "run_times": {"this_property": ["Our DFT code, r²SCAN single point with Bader charges (16 atoms, 700 k-points): 29 s on 16 vCPUs (AMD EPYC)."]}}